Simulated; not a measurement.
{"material": "amorphous Ge₁₉Sn₅Se₇₆", "family": "selector and phase-change alloys", "design": {"base": "Se", "second": "Sn", "second_percent": 5, "third": "Ge", "third_percent": 19, "fourth": null, "fourth_percent": 0}, "nominal_atomic_percent": {"Ge": 19.0, "Se": 76.0, "Sn": 5.0}, "method": "One cell of this glass, which learned potentials quenched from the melt and DFT then relaxed. One cell's values scatter about the glass's. The melts were cooled under a load, which was chosen to bring six trial glasses near their measured densities. So fast a quench leaves more disorder than a real glass has, and the composition may really crystallise or unmix. VASP then calculated the cells in r²SCAN+rVV10 at one k-point, without spin. A learned potential proposes how the ions follow a strain or a field, and directions in which it slides are pinned. That can leave one cell's modulus a fifth too high. The moduli are Voigt's averages, an upper bound. Neighbours are counted within 0.4 Å of the sum of their covalent radii but not across four-membered rings, and their means are over the atoms. The mean bond length averages each kind of bond's median. The formation energy is from the elements' crystals and molecules, with no correction. The electrons' responses are plain r²SCAN's. The spectrum is of independent electrons on a finer mesh, with the empty bands raised by HSE06's shift. Tauc's line is fitted where α is 100,000 to 400,000 per cm. The index is at 1550 nm, from that spectrum alone. The index leaves out the defects' absorption, below the Tauc gap or under 0.25 eV in r²SCAN. A nearly gapless cell's index can be a fifth from the others'.", "check_against_measurements": {"summary": "Against measurements on chalcogenide films and glasses, this method's mean error, and its root-mean-square error in a change, were: density 3% low and 4% (32 cases, and 1 with no value); Young's modulus 14% low and 20% (32 cases); index 7% high and 11% (18 cases); dielectric constant κ 4% high and 24% (8 cases, and 2 with no value); Tauc gap 22% low and 29% (27 cases). Over amorphous materials of all sorts, they were 1% high and 2% for 50 bond lengths, and 1% high and 13% for 53 coordination numbers. Between like materials the Tauc gap did no better than predicting no change. There were too few cases to judge dielectric constant κ. No formation energy or thermal conductivity was compared.", "properties": {"density": {"bar": "met", "least_change_taken_as_resolved": "10%"}, "Young's modulus": {"bar": "missed, with an error in a change of 20%, against a bar of 13% and 44% for predicting no change", "least_change_taken_as_resolved": "22%"}, "refractive index": {"bar": "missed, with an error in a change of 11%, against a bar of 3.5% and 22% for predicting no change", "least_change_taken_as_resolved": "13%"}, "mean bond length": {"bar": "missed, with an error in a change of 2.7% among films, against a bar of 2% and 22% for predicting no change", "least_change_taken_as_resolved": "4%"}, "mean coordination number": {"bar": "missed, with an error in a change of 13% (15% among films), against a bar of 10% and 69% for predicting no change", "least_change_taken_as_resolved": "17%"}}, "failed": {"Tauc gap, between like materials": "an error in a change of 29%, against a bar of 9% and 24% for predicting no change"}}, "atoms_in_the_cell": {"Ge": 19, "Se": 76, "Sn": 5}, "density_g_per_cm3": 4.389, "youngs_modulus_gpa": 16.504, "mean_coordination": 2.5, "mean_bond_length_angstrom": 2.414, "formation_energy_ev_per_atom": -0.137, "static_dielectric_constant": 9.3, "refractive_index": 2.61, "tauc_gap_ev": 1.61, "bulk_modulus_gpa": 12.505, "shear_modulus_gpa": 6.447, "electronic_dielectric_constant": 6.754, "hse06_gap_between_levels_at_gamma_ev": 1.671, "failures": [], "structure_from_the_learned_potential": {"cubic_cell_side_angstrom": 14.43, "positions_angstrom": {"Ge": [[13.098, 8.765, 9.451], [11.655, 2.577, 8.155], [2.963, 9.699, 5.373], [12.448, 12.668, 1.778], [2.648, 0.05, 4.712], [12.274, 5.96, 1.183], [6.674, 3.661, 7.389], [2.498, 14.136, 10.339], [1.854, 2.495, 0.892], [11.86, 9.515, 0.706], [4.83, 3.014, 13.229], [5.601, 5.507, 1.212], [14.16, 4.287, 8.687], [10.769, 9.795, 6.956], [4.653, 2.988, 9.693], [3.247, 12.67, 7.878], [7.309, 9.487, 7.78], [13.411, 5.721, 11.988], [7.239, 0.321, 12.942]], "Se": [[3.217, 11.225, 3.602], [8.504, 12.847, 7.555], [2.429, 3.853, 2.796], [3.219, 5.776, 1.691], [4.99, 0.811, 12.35], [0.828, 5.288, 10.564], [7.257, 6.469, 2.625], [2.542, 3.531, 13.306], [11.129, 2.572, 5.823], [12.42, 11.358, 6.18], [4.218, 0.41, 2.969], [13.753, 13.83, 11.903], [7.766, 8.082, 5.921], [4.183, 14.365, 6.509], [6.559, 1.725, 8.92], [10.97, 13.999, 0.532], [13.891, 1.926, 8.68], [8.484, 4.879, 8.163], [1.566, 13.88, 12.539], [10.218, 1.452, 9.599], [9.105, 7.393, 10.865], [13.276, 14.275, 3.341], [4.506, 12.984, 9.882], [1.087, 13.13, 8.704], [4.331, 10.075, 14.304], [8.578, 2.226, 12.81], [1.975, 7.254, 3.91], [14.423, 11.778, 0.597], [11.872, 4.911, 8.503], [1.389, 12.498, 4.434], [5.87, 8.155, 9.129], [11.425, 10.752, 2.694], [12.277, 7.968, 7.358], [12.514, 5.207, 4.659], [11.978, 13.402, 7.213], [9.351, 9.57, 5.055], [4.579, 4.66, 7.966], [10.608, 7.524, 0.6], [1.034, 1.803, 4.863], [9.368, 10.009, 8.898], [2.4, 3.204, 6.322], [5.943, 6.804, 13.64], [14.237, 6.036, 14.235], [0.913, 9.46, 11.944], [3.662, 10.359, 7.521], [7.06, 8.559, 11.104], [8.328, 10.048, 0.465], [7.879, 2.6, 3.824], [4.124, 7.686, 4.906], [2.728, 0.274, 1.194], [12.01, 3.804, 12.236], [9.033, 5.402, 12.058], [6.12, 3.48, 5.079], [13.331, 6.816, 3.163], [5.09, 9.326, 1.989], [8.21, 12.928, 11.775], [11.171, 10.56, 13.125], [10.949, 3.991, 1.411], [0.8, 8.754, 5.448], [1.031, 9.042, 9.648], [14.27, 9.421, 0.777], [5.392, 4.454, 11.399], [9.209, 13.711, 4.027], [1.0, 4.986, 6.731], [12.317, 10.964, 9.735], [13.853, 2.426, 12.611], [6.038, 3.207, 0.831], [7.177, 14.019, 0.747], [2.508, 2.051, 9.795], [3.91, 7.928, 13.439], [8.095, 0.041, 5.972], [12.147, 7.604, 11.335], [6.48, 11.616, 7.156], [13.954, 2.005, 0.507], [10.348, 5.973, 5.042], [7.055, 10.537, 2.377]], "Sn": [[8.552, 3.344, 10.386], [11.366, 0.167, 5.036], [9.013, 12.459, 14.183], [13.451, 11.281, 12.052], [9.127, 4.776, 3.106]]}}, "structure_relaxed_by_dft": {"cubic_cell_side_angstrom": 14.45, "positions_angstrom": {"Ge": [[13.039, 8.802, 9.436], [11.7, 2.559, 8.093], [2.994, 9.746, 5.377], [12.472, 12.63, 1.746], [2.639, 0.097, 4.784], [12.353, 5.965, 1.21], [6.683, 3.59, 7.397], [2.498, 14.162, 10.408], [1.915, 2.551, 0.939], [11.868, 9.475, 0.658], [4.878, 3.055, 13.285], [5.661, 5.518, 1.242], [14.169, 4.316, 8.683], [10.713, 9.826, 6.916], [4.664, 2.986, 9.773], [3.249, 12.757, 7.894], [7.279, 9.552, 7.746], [13.424, 5.751, 11.996], [7.252, 0.286, 12.974]], "Se": [[3.149, 11.283, 3.586], [8.475, 12.971, 7.558], [2.555, 3.882, 2.843], [3.308, 5.824, 1.747], [4.995, 0.833, 12.42], [0.824, 5.31, 10.57], [7.267, 6.489, 2.716], [2.595, 3.604, 13.381], [11.202, 2.534, 5.753], [12.464, 11.337, 6.225], [4.198, 0.417, 3.024], [13.722, 13.854, 11.869], [7.684, 8.174, 5.839], [4.191, 0.052, 6.579], [6.568, 1.69, 9.001], [10.96, 13.944, 0.519], [13.956, 1.946, 8.556], [8.552, 4.754, 8.09], [1.495, 13.952, 12.582], [10.312, 1.392, 9.569], [9.064, 7.279, 10.754], [13.327, 14.286, 3.234], [4.519, 13.032, 9.907], [1.084, 13.169, 8.765], [4.325, 10.039, 14.25], [8.611, 2.168, 12.784], [1.997, 7.212, 4.067], [14.429, 11.738, 0.473], [11.855, 4.886, 8.534], [1.41, 12.532, 4.656], [5.838, 8.141, 9.013], [11.536, 10.695, 2.696], [12.215, 8.003, 7.334], [12.527, 5.309, 4.683], [12.077, 13.424, 7.176], [9.295, 9.665, 5.0], [4.61, 4.619, 8.007], [10.643, 7.463, 0.569], [0.978, 1.809, 4.872], [9.339, 10.015, 8.876], [2.332, 3.199, 6.373], [6.057, 6.792, 13.678], [14.291, 6.072, 14.248], [0.92, 9.493, 11.859], [3.684, 10.452, 7.516], [6.985, 8.378, 11.034], [8.365, 10.064, 0.708], [7.88, 2.611, 3.812], [4.197, 7.731, 4.965], [2.685, 0.29, 1.258], [12.05, 3.817, 12.275], [9.051, 5.302, 11.974], [6.104, 3.425, 5.09], [13.362, 6.898, 3.181], [4.967, 9.386, 1.993], [8.194, 12.879, 11.815], [11.122, 10.54, 13.128], [11.006, 3.992, 1.498], [0.861, 8.721, 5.599], [0.952, 9.133, 9.543], [14.275, 9.357, 0.657], [5.39, 4.494, 11.441], [9.282, 13.713, 3.986], [0.989, 5.036, 6.734], [12.265, 11.009, 9.796], [13.933, 2.489, 12.657], [6.116, 3.218, 0.861], [7.169, 14.002, 0.763], [2.511, 2.07, 9.932], [3.985, 7.866, 13.425], [8.129, 0.083, 5.898], [12.115, 7.602, 11.311], [6.459, 11.715, 7.197], [14.022, 2.088, 0.541], [10.334, 6.04, 5.07], [6.9, 10.651, 2.437]], "Sn": [[8.624, 3.235, 10.331], [11.46, 0.12, 4.979], [8.991, 12.411, 14.237], [13.456, 11.293, 12.079], [9.154, 4.799, 3.154]]}}, "run_times": ["melt and quench on a learned NEP in LAMMPS, and an anneal on PET-MAD-S 1.6, 6 runs (100 atoms): 682 to 1,176 s each on 4 vCPUs (AMD EPYC, Intel Xeon).", "r²SCAN+rVV10 relaxation in VASP, 6 runs (100 atoms): 448 to 1,240 s each on 16 vCPUs (AMD EPYC, Intel Xeon).", "r²SCAN response to a field in VASP, 4 runs (100 atoms): 1,465 to 3,183 s each on 16 vCPUs (AMD EPYC, Intel Xeon).", "r²SCAN+rVV10 force constants in VASP, 4 runs (100 atoms): 449 to 783 s each on 16 vCPUs (AMD EPYC, Intel Xeon).", "r²SCAN+rVV10 elastic constants in VASP, 6 runs (100 atoms): 607 to 1,393 s each on 16 vCPUs (AMD EPYC, Intel Xeon).", "HSE06 levels in VASP, 4 runs (100 atoms): 159 to 541 s each on 16 vCPUs (AMD EPYC).", "r²SCAN optical spectrum in VASP, 4 runs (100 atoms): 421 to 1,319 s each on 16 vCPUs (AMD EPYC)."]}